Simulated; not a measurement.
{"formula": "MgAl2O4", "space_group": "Fd-3m", "property": "a dopant's or impurity's charge states, levels and formation energy", "of": {"defect": "interstitial Na"}, "series": ["Guests between the atoms in MgAl2O4 (Fd-3m)", "Na between the atoms in different crystals"], "results": {"r²SCAN": {"method": {"name": "r²SCAN supercell at one k-point, searched from several starting structures in PBEsol, corrected for its size, and set against HSE06's band edges, with the energies of the states that are stable or nearly so from a larger supercell of 182 atoms", "program": "VASP 6.6.1 for the supercells and the alignment of the band edges, and our DFT code for the host's permittivities, gap in HSE06 and competing phases, with our own scripts for the search, the relaxations and the size correction", "known_error": "As it's run here, against 10 measured levels of interstitials (all in Si or Ge), this method was 0.08 eV off on average, or 7% of the gap (18% at worst), where guessing mid-gap is 27% off. Any that it didn't find in the gap (2) count as at its edge. That passed our mark. The tests of the method as it's run here weren't blind: the calculation, and our rules for which values count, were refined after results on those cases had been seen, though nothing was fitted to them. Formation energies were checked only for 8 interstitial 3d metals in Si, and were 0.43 eV (16%) from measured ones on average, and mostly too low.", "formation_energies": "They are VASP's, all raised by 0.03 eV, which is our DFT code's difference from it on single points at a charge of +1, each with its own elements. That is because VASP's PAW files here are lighter."}, "values": {"host_band_gap_in_HSE06_eV": 7.18, "stable_charges": [1, 0], "transition_levels": [{"charges": "+1/0", "rests_on": "a hydrogen-like model with r²SCAN's band mass", "above_valence_band_eV": 7.1, "below_conduction_band_eV": 0.08, "kind": "shallow donor"}], "formation_energy_with_fermi_level_at_valence_band_top_eV": {"+1": -1.35, "0": 5.75}, "formation_energy_with_fermi_level_in_mid_gap_eV": 2.24, "growth_for_these_energies": {"favours_the_defect": "most", "chemical_potentials_from_elements_at_0_K_eV": {"Na": -0.04}, "in_equilibrium_with": ["elemental Al", "solid NaAlO₂ from the Materials Project", "solid MgO from the Materials Project"]}}, "bader_charges": {"method": "Bader's partition of r²SCAN's density in our DFT code, on VASP's structures and spins, in units of e. They are usually much smaller than formal charges.", "by_the_cell's_charge": {"+1": {"guest": 0.83, "nearest_neighbours": [{"element": "Mg", "count": 2, "mean_charge": 1.74, "in_the_perfect_crystal": 1.75}, {"element": "O", "count": 6, "mean_charge": -1.72, "in_the_perfect_crystal": -1.73}]}}}, "second_code": {"method": "Our DFT code repeated the stable states in r²SCAN as single points on VASP's structures and spins, with its own PAW files and its own energies of the elements. It then searched each for a lower electronic state, with the spin free and the atoms held. The structures, the band edges, any change in a larger supercell and any hydrogen-like estimate are taken from the first calculation, so those aren't checked.", "formation_energy_from_the_elements_in_mid_gap": {"VASP_eV": 2.18, "dft_eV": 2.2, "difference_as_percent": 1.1}, "search_by_charge": {"+1": "It found no state more than 0.05 eV lower."}}}, "HSE06": {"method": {"name": "HSE06 supercell at one k-point, with the atoms relaxed from where r²SCAN left them after a search in PBEsol, and corrected for its size, with r²SCAN's changes of energy in a larger supercell of 182 atoms", "program": "Our DFT code, after the semilocal runs in VASP 6.6.1, with our own scripts for the search, the relaxations and the size correction", "known_error": "As it's run here, against 9 measured levels of interstitials (all in Si or Ge), this method was 0.13 eV off on average, or 12% of the gap (28% at worst), where guessing mid-gap is 26% off. Any that it didn't find in the gap (2) count as at its edge. That missed our pass mark, since it lacked over a fifth of the levels. It gave no value for 1 more. The tests of the method as it's run here weren't blind: the calculation, and our rules for which values count, were refined after results on those cases had been seen, though nothing was fitted to them."}, "values": {"host_band_gap_eV": 7.18, "stable_charges": [1, 0], "transition_levels": [{"charges": "+1/0", "rests_on": "a hydrogen-like model with r²SCAN's band mass", "above_valence_band_eV": 7.1, "below_conduction_band_eV": 0.08, "kind": "shallow donor"}]}}, "DD-RSH-CAM": {"method": {"name": "DD-RSH-CAM supercell at one k-point, with the atoms relaxed from where r²SCAN left them after a search in PBEsol, and corrected for its size, with r²SCAN's changes of energy in a larger supercell of 182 atoms", "program": "Our DFT code, after the semilocal runs in VASP 6.6.1, with our own scripts for the search, the relaxations and the size correction", "known_error": "As it's run here, against 9 measured levels of interstitials (all in Si or Ge), this method was 0.23 eV off on average, or 20% of the gap (54% at worst), and mostly too high, where guessing mid-gap is 26% off. Any that it didn't find in the gap (2) count as at its edge. That missed our pass mark, since it lacked over a fifth of the levels. It gave no value for 1 more. The tests of the method as it's run here weren't blind: the calculation, and our rules for which values count, were refined after results on those cases had been seen, though nothing was fitted to them."}, "values": {"host_band_gap_eV": 9.23, "stable_charges": [1, 0], "transition_levels": [{"charges": "+1/0", "rests_on": "a hydrogen-like model with r²SCAN's band mass", "above_valence_band_eV": 9.15, "below_conduction_band_eV": 0.08, "kind": "shallow donor"}]}}}, "agreement": "The functionals r²SCAN, HSE06 and DD-RSH-CAM agree that this defect can turn positive (a donor level), and that it is stable at a charge of +1 and 0. A level counts here however deep it is, and needn't dope the crystal. The one level that can be compared is (+1/0): r²SCAN, HSE06 and DD-RSH-CAM make it shallow by the same hydrogen-like model, and differ by under 1% of the gap. These results aren't independent: the hybrids start from r²SCAN's structures and spins, or from each other's, and try no other charge, and r²SCAN takes HSE06's band edges.", "formation_energy_from_the_elements_in_mid_gap": {"about": "The guest comes from its element at 0 K, and any atom that it replaces returns to its own, so no compound limits their chemical potentials. The Fermi level is in the middle of HSE06's gap, and each method has its own lowest charge there. The elements have r²SCAN's structures and magnetic orders in each method, but for weak moments and moves worth under 0.05 eV, and any change that r²SCAN found in a larger supercell is added in each. Unless it's noted otherwise, the r²SCAN and rev-vdW-DF2 values are VASP's, shifted by our DFT code's difference from it on single points in r²SCAN. The HSE06 value comes from the same code and supercells as its levels, with no dispersion forces. The rev-vdW-DF2 value comes from single points in VASP on r²SCAN's structures and spins, at each charge within 0.5 eV of the lowest in r²SCAN. HSE06's and rev-vdW-DF2's formation energies haven't been checked against measurements.", "r²SCAN": {"program": "VASP, shifted towards our DFT code", "charge": 1, "energy_eV": 2.2}, "HSE06": {"program": "our DFT code", "charge": 1, "energy_eV": 2.43, "by_charge_with_fermi_level_at_valence_band_top_eV": {"+1": -1.16}}, "rev-vdW-DF2": {"program": "VASP, shifted towards our DFT code", "charge": 1, "energy_eV": 2.44}, "agreement": {"on_the_sign": "they agree", "spread_eV": 0.24, "spread_as_percent_of_the_mean_size": 10}}, "explaining_quantities": {"about": "These are for the first supercell, and the charges that came out stable, except those whose energy is only an estimate. Each functional relaxes from the last one's structure, and stops once it's predicted to gain under 8 meV more (16 in r²SCAN, after its first step), so distances may be a few hundredths of an Å off its own minimum, or still the last one's. One k-point can split bonds that should be equal, by as much as 6% for a soft centre in a narrow gap, and so a splitting of that size doesn't show a real distortion. A guest's move off its site may be false too. Orbitals are Kohn–Sham ones at the supercell's one k-point, which misses the band edges, and count from that functional's own valence-band top with no correction for the cell's charge, so they aren't transition levels. The nearest atoms needn't all be bonded.", "host_band_edges_on_r²SCAN's_structure_with_the_mean_potentials_aligned": {"r²SCAN": {"valence_band_top_eV": 0.0, "conduction_band_bottom_eV": 6.2}, "HSE06": {"valence_band_top_eV": -0.86, "conduction_band_bottom_eV": 6.32}}, "host_static_permittivity_in_r²SCAN_principal_values": [8.0, 8.0, 8.0], "r²SCAN": {"moments_and_shares": "within VASP's atomic spheres", "by_charge": {"+1": {"nearest_atoms_Å": {"O": [2.01, 2.1, 2.11, 2.21, 2.22, 2.39], "Mg": [2.27, 2.38]}, "largest_move_of_a_host_atom_Å": 1.3, "the_cell's_moment_μB": 0, "highest_filled_orbital": {"eV": 0.37, "percent_on_the_guest": 1}, "lowest_empty_orbital": {"eV": 6.93, "percent_on_the_guest": 1}}}}, "HSE06": {"moments_and_shares": "Hirshfeld's and Voronoi's, in our DFT code", "by_charge": {"+1": {"nearest_atoms_Å": {"O": [2.0, 2.09, 2.1, 2.21, 2.22, 2.39], "Mg": [2.29, 2.38]}, "largest_move_of_a_host_atom_Å": 1.3, "the_cell's_moment_μB": 0, "highest_filled_orbital": {"eV": 0.27, "percent_on_the_guest": 1}, "lowest_empty_orbital": {"eV": 7.92, "percent_on_the_guest": 0}}}}, "DD-RSH-CAM": {"moments_and_shares": "Hirshfeld's and Voronoi's, in our DFT code", "by_charge": {"+1": {"nearest_atoms_Å": {"O": [2.0, 2.1, 2.11, 2.22, 2.23, 2.42], "Mg": [2.29, 2.37]}, "largest_move_of_a_host_atom_Å": 1.29, "the_cell's_moment_μB": 0, "highest_filled_orbital": {"eV": 0.26, "percent_on_the_guest": 1}, "lowest_empty_orbital": {"eV": 10.06, "percent_on_the_guest": 1}}}}}, "structure": {"host": {"relaxed_in": "r²SCAN", "relaxed_by": "our DFT code", "origin_choice": 2, "cell": {"a": 8.085}, "sites": [["Mg", "8a", 0.125, 0.125, 0.125], ["Al", "16d", 0.5, 0.5, 0.5], ["O", "32e", 0.2636, 0.2636, 0.2636]], "starting_structure": "a measured one from the Crystallography Open Database"}, "defect_in_r²SCAN": {"supercell_vectors_Å": [[-8.085, -4.042, 4.042], [-4.042, 4.042, 8.085], [-4.042, 8.085, -4.042]], "the_16_nearest_atoms_from_the_guest_by_charge_Å": {"+1": [["O", 0.28, 0.28, -1.98], ["O", -2.05, 0.2, 0.4], ["O", 0.2, -2.05, 0.43], ["O", 2.2, 0.01, 0.22], ["O", 0.05, 2.21, 0.18], ["Mg", 1.24, 1.24, 1.43], ["Mg", -1.68, -1.69, -0.08], ["O", 0.01, 0.02, 2.39], ["Al", 2.12, 0.1, -1.79], ["Al", 0.15, 2.15, -1.81], ["Al", -1.91, 2.15, 0.27], ["Al", 2.14, -1.93, 0.3], ["Al", -1.94, 0.15, 2.33], ["Al", 0.14, -1.93, 2.34], ["O", -1.76, 2.25, -1.63], ["O", 2.23, -1.81, -1.61]]}}}, "notes": {"on all the methods": ["Charges from +1 to −1 were calculated, in a supercell of 84 atoms whose images lie 9.9 Å apart. There, at one mean-value k-point, away from Γ, VASP relaxed 24 defect structures with PBEsol, and then, with r²SCAN, the best at each charge that the defect held. A relaxation stops, often at its first step in the second functional, once it is predicted to gain under 4 meV more in the first or 8 meV in the second (16 after its first step), and that gain is counted. One that runs out of steps may have up to 50 meV left. The size correction (after Kumagai and Oba) uses a static permittivity of 8.0. Of the structures in PBEsol, 12 began from random places, at a charge of +1. Where PBEsol left other forms near the best there, the lowest few were relaxed in r²SCAN too. Last, two in PBEsol began from the best structure of a nearby charge. That stage found no clearly lower state that is counted.", "Only its likeliest places and some random ones were calculated, so a lower one may have been missed.", "A guest that takes a host atom's site, and leaves that atom between the others, can count as this defect too, but the search often misses such forms. The values aren't compared with those of the two as separate defects, which may cost less.", "Only the nearest neighbours are listed, so longer bonds may be left out.", "Every value leaves out spin–orbit coupling, which in r²SCAN hardly changes the host's gap.", "The host was relaxed with its symmetry kept. On a coarser k-mesh that both codes took, VASP's gap with the supercell's PAW files differs from our DFT code's in HSE06 by −0.018 eV (−0.3%), and in DD-RSH-CAM by −0.079 eV (−0.9%). The conduction-band bottom is set by our DFT code's gap, so depths below it from VASP's cells would change by as much against VASP's own.", "DD-RSH-CAM's share of exact exchange comes from the electronic permittivity in r²SCAN, and wasn't made self-consistent. Fitted to the screening in the random-phase approximation on r²SCAN's bands, its inverse range is 1.50 Å⁻¹.", "The search can still miss a lower structure. In 91 settled defects of a random sample, twelve further random starting structures at each charge that they held lowered the least energy at some Fermi level by over 0.1 eV in 11, in r²SCAN's first supercell. The median of those falls was 0.4 eV (17% of the gap), and the largest 1.9 eV. Counting unstable charges too, 27 of 424 states fell by over 0.1 eV. This record's values include no such further random structures.", "To scale any error here, 0.1 eV is 1.4% of this crystal's gap in HSE06. The tests and other runs of ours that the methods' notes cite mostly used earlier builds of the programs."], "on r²SCAN": ["Aligned by the mean electrostatic potential, HSE06's valence-band top lies 0.86 eV below r²SCAN's, and its conduction-band bottom 0.11 eV above r²SCAN's, whose gap is 6.20 eV with the supercell's settings. Unless it is said below, a deep level stays put while those edges move, so its depth changes by that edge's shift.", "With r²SCAN, VASP also relaxed the states that are stable or nearly so in a larger supercell, of 182 atoms whose images lie 12.8 Å apart, and corrected them likewise. That changed their energies by +0.04 eV at +1. The results include those changes, while the structures are the first cell's. Any other charge takes the change of the nearest one that was repeated. Counting from the valence-band top, the first cell alone gave (+1/0) shallow, about 0.084 eV from the conduction-band bottom by a hydrogen-like model.", "The level (+1/0) is shallow: no deeper state of its electron was found by a search that began in PBEsol, and a hydrogen-like model with a calculated band mass of 0.4 free-electron masses binds it by roughly 0.084 eV.", "At a charge of +1, it has 6 O at 2.01 to 2.39 Å and 2 Mg at 2.27 to 2.38 Å, and one Mg atom has moved 1.3 Å away from it.", "From its element at 0 K, whatever else that would form, it costs 0.04 eV less.", "With the Fermi level at the valence-band top, the formation energy is 15.05 eV at a charge of −1. By these runs that charge is never stable, and in a larger cell the defect may not keep it.", "O₂ is taken as no richer than at 1000 K and 1 bar, and all else is at 0 K. With the Fermi level less than 1.35 eV above the valence-band top its energy is below zero, so it would form until it had pushed the Fermi level back.", "HSE06 often makes so wide a gap too narrow, by a few tenths of an eV or, in the widest, by over 2 eV, so levels may lie further from one edge or both than is given, and one just inside the true gap may be missed. The edges' error also passes into the formation energies of charged states, and of those with a shallow or localised carrier.", "The chemical potentials rest on energies at 0 K in r²SCAN, by our DFT code, of the elements, the host and any competing phases, each relaxed within its symmetry and searched for lower magnetic states in small cells. Those phases were picked from lists of known and predicted crystals by earlier calculations and learned potentials' estimates, so one may have been missed. Unmeasured cells that seem to be only the host with a little of the guest weren't counted."], "on HSE06": ["Our DFT code then relaxed the perfect cell and four of the defect's structures in HSE06, on the same lattice. The perfect cell's atoms hardly moved. The valence-band top and the gap of 7.18 eV are HSE06's by our DFT code for the crystal's own cell, whose atoms were relaxed likewise, but on a k-mesh and with its symmetry kept. That hardly changed the gap.", "At each structure's end our DFT code searched for a lower electronic state, with the net spin free. The atoms were held in that search, so it can miss a state that is lower only once they have moved. For the states that count it found none more than 0.03 eV lower.", "With r²SCAN, VASP also relaxed the states that are stable or nearly so in a larger supercell, of 182 atoms whose images lie 12.8 Å apart, and corrected them likewise. That changed their energies by +0.04 eV at +1. HSE06 wasn't run in that cell, and its energies at those charges are given the same changes. Any other charge takes the change of the nearest one that was repeated.", "As the Fermi level rises through the gap, the defect's charge goes from +1 to 0. (+1/0) is shallow: no deeper state of its electron was found, and a hydrogen-like model with a calculated band mass of 0.4 free-electron masses binds it by roughly 0.084 eV. No negative state was found to be stable in the gap.", "Counting from the valence-band top, the study from r²SCAN's energies, in the same gap, has (+1/0) shallow, about 0.084 eV from the conduction-band bottom by a hydrogen-like model.", "At a charge of +1, it has 6 O at 2.00 to 2.39 Å and 2 Mg at 2.29 to 2.38 Å, and one Mg atom has moved 1.3 Å away from it.", "The defect's own relaxation in HSE06 gained 0.01 eV at +1, 0.01 eV at 0 and 0.01 eV at −1.", "These further numbers aren't settled. Another state at a charge of 0 isn't counted, since some of the charge is in a band. If it is counted, then by HSE06's own states, at +1, 0 and −1, (+1/0) lies 0.40 eV inside the conduction band. The energy of so spread an electron depends on the cell. At its one k-point, the perfect crystal's lowest empty level lies 0.78 eV above the conduction-band bottom, and the electron gains up to 0.17 eV by exchange with itself.", "A shallow level's depth isn't the hybrid's own, since the model takes the mass and permittivity that the study in r²SCAN used. HSE06 often makes so wide a gap too narrow, by a few tenths of an eV or, in the widest, by over 2 eV, so levels may lie further from one edge or both than is given, and one just inside the true gap may be missed."], "on DD-RSH-CAM": ["Our DFT code then relaxed the perfect cell and four of the defect's structures in DD-RSH-CAM, on the same lattice. The perfect cell's atoms moved by up to 0.01 Å, which gained 0.05 eV, and the defect's structures were given the same moves beforehand. The valence-band top and the gap of 9.24 eV are DD-RSH-CAM's by our DFT code for the crystal's own cell, whose atoms were relaxed likewise, but on a k-mesh and with its symmetry kept. That narrowed the gap by 0.02 eV. DD-RSH-CAM's share of exact exchange falls from 100% at short range to 34% at long range, which is the inverse of the crystal's electronic permittivity, and is half way between at 0.3 Å.", "At each structure's end our DFT code searched for a lower electronic state, with the net spin free. The atoms were held in that search, so it can miss a state that is lower only once they have moved. For the states that count it found none more than 0.03 eV lower.", "With r²SCAN, VASP also relaxed the states that are stable or nearly so in a larger supercell, of 182 atoms whose images lie 12.8 Å apart, and corrected them likewise. That changed their energies by +0.04 eV at +1. DD-RSH-CAM wasn't run in that cell, and its energies at those charges are given the same changes. Any other charge takes the change of the nearest one that was repeated.", "As the Fermi level rises through the gap, the defect's charge goes from +1 to 0. (+1/0) is shallow: no deeper state of its electron was found, and a hydrogen-like model with a calculated band mass of 0.4 free-electron masses binds it by roughly 0.084 eV. No negative state was found to be stable in the gap (though the crossing (+1/−1) lies only 0.27 eV inside the conduction band).", "Counting from the valence-band top, the study from r²SCAN's energies, in HSE06's gap of 7.2 eV, has (+1/0) shallow, about 0.084 eV from the conduction-band bottom by a hydrogen-like model.", "At a charge of +1, it has 6 O at 2.00 to 2.42 Å and 2 Mg at 2.29 to 2.37 Å, and one Mg atom has moved 1.3 Å away from it.", "At a charge of −1 it can rearrange, but the best such structure that was found misses being stable by 0.63 eV where it comes nearest: it has 4 O at 2.00 to 2.26 Å and 1 Al at 2.37 Å, and one Al atom has moved 1.5 Å away from it.", "The defect's own relaxation in DD-RSH-CAM gained 0.02 eV at +1, 0.04 eV at 0 and 0.04 eV at −1.", "These further numbers aren't settled. Another state at a charge of 0 isn't counted, since some of the charge is in a band. If it is counted, then by DD-RSH-CAM's own states, at +1, 0 and −1, (+1/0) lies 0.03 eV below the conduction-band bottom. The energy of so spread an electron depends on the cell. At its one k-point, the perfect crystal's lowest empty level lies 0.83 eV above the conduction-band bottom, and the electron gains up to 0.65 eV by exchange with itself.", "A shallow level's depth isn't the hybrid's own, since the model takes the mass and permittivity that the study in r²SCAN used. In our tests on oxides of Zn, Cd or main-group metals, DD-RSH-CAM's gap was usually wider than the measured one, in nine of them by 0.7 eV on average. So this gap may be too wide, and levels may lie nearer one edge or both than is given."]}, "run_times": ["HSE06 single point, with a search for lower states, in our DFT code (84 atoms): 163 s on 8 vCPUs (AMD EPYC).", "HSE06 relaxation, with a search for lower states, in our DFT code, 5 runs (84 to 85 atoms): 75 to 1,119 s each on 8 vCPUs (AMD EPYC, Intel Xeon).", "HSE06 band edges of the host in our DFT code (14 atoms): 12 s on 16 vCPUs (AMD EPYC).", "HSE06 relaxation of the host's own cell in our DFT code (14 atoms): 20 s on 8 vCPUs (AMD EPYC).", "HSE06 band edges of the host in our DFT code (14 atoms): 80 s on 8 vCPUs (Intel Xeon).", "DD-RSH-CAM single point, with a search for lower states, in our DFT code (84 atoms): 335 s on 8 vCPUs (AMD EPYC).", "DD-RSH-CAM relaxation, with a search for lower states, in our DFT code, 5 runs (84 to 85 atoms): 305 to 1,734 s each on 8 vCPUs (AMD EPYC, Intel Xeon).", "DD-RSH-CAM band edges of the host in our DFT code (14 atoms): 18 s on 16 vCPUs (AMD EPYC).", "DD-RSH-CAM relaxation of the host's own cell in our DFT code (14 atoms): 108 s on 8 vCPUs (Intel Xeon).", "DD-RSH-CAM band edges of the host in our DFT code (14 atoms): 52 s on 8 vCPUs (AMD EPYC).", "HSE06 single point of a reference in our DFT code (1 atoms): 18 s on 8 vCPUs (AMD EPYC).", "r²SCAN single point, with a search for lower states, in our DFT code, 2 runs (84 to 85 atoms): 28 to 34 s each on 8 vCPUs (AMD EPYC).", "r²SCAN single point of a reference in our DFT code (1 atoms): 4 s on 8 vCPUs (AMD EPYC)."]}